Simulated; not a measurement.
{"formula": "Rb2ZnNp3O12", "space_group": "C2/m", "property": "effective masses", "method": {"name": "r²SCAN without spin–orbit coupling or phonons, as the bare bands' conductivity masses, averaged over each edge's carriers at 300 K", "program": "The DFT code and BoltzTraP2 26.3.1"}, "notes": ["A carrier's mass is the harmonic mean over directions.", "The distance to the next band is the least at one k-point, among the states within 0.1 eV of the edge.", "The moments are held in their order, which a real crystal may have lost at 300 K. Another order, even of nearly the same energy, can halve or double a heavy mass.", "Values are capped at 50 mₑ. A heavier mass is only rough, and the interpolation's noise can make it far too light.", "In reality an actinide's 5f bands are much changed by spin–orbit coupling and by correlation, which are left out, so the figures for any edge that is made of them are only a rough guide.", "The remaining notes are on the crystal's structure and ground state.", "A partly filled 5f shell has several states in r²SCAN, and a calculation can end in one that is up to 0.1 eV per atom above the lowest, with another gap and another ranking of the magnetic orders. An order of the 5f electrons can distort a crystal far more here than it really does: in our tests it strained a cubic one by 3.5%.", "The ground state's moments on neptunium are the spins alone, without the orbital moments that spin–orbit coupling brings. The real moments on neptunium, and their order, may be quite different, or they may vanish.", "r²SCAN puts the filled 5f levels of neptunium too high and the empty ones too low, so the real gap may be much wider than r²SCAN's, as it was by 1.5 to 2 eV in our tests of three dioxides.", "The ground state's band edges weren't searched for again with spin–orbit coupling, so its gap with that may be too wide. The ground state's two gaps alone don't show whether spin–orbit coupling has inverted the bands.", "With spin–orbit coupling a gap in r²SCAN is usually too narrow, unless the bands are inverted, so it needn't be nearer the real one than the gap without.", "r²SCAN can choose the wrong magnetic order, or give one to a crystal that really has none."], "caution": "Some of these results are doubtful; see the notes after them.", "structure": {"cell": {"a": 12.527, "b": 7.917, "c": 7.317, "beta": 120.72}, "sites": [["Rb", "4i", 0.3623, 0, 0.6014], ["Zn", "2a", 0, 0, 0], ["Np", "2c", 0, 0, 0.5], ["Np", "4e", 0.25, 0.25, 0], ["O", "4i", 0.0629, 0, 0.3171], ["O", "4i", 0.3186, 0, 0.064], ["O", "8j", 0.1283, 0.1901, 0.0622], ["O", "8j", 0.1311, 0.1979, 0.6829]], "relaxed_in": "r²SCAN", "starting_structure": "a calculated one from the Alexandria database"}, "values": {"electron_mass_mₑ": "over 50", "electron_masses_by_direction_mₑ": {"along b": 20, "at 22° from the normal to the ab plane": "over 50", "along [10−1]": "over 50"}, "electron_density_of_states_mass_mₑ": 28, "effective_density_of_conduction_states_at_300_K_per_cm3": 3.8e+21, "distance_to_the_next_conduction_band_of_its_spin_eV": 0.0, "hole_mass_mₑ": "over 50", "hole_masses_by_direction_mₑ": {"at 22° from the normal to the ab plane": "over 50", "along b": "over 50", "along [10−1]": "over 50"}, "hole_density_of_states_mass_mₑ": 23, "effective_density_of_valence_states_at_300_K_per_cm3": 2.7e+21, "distance_to_the_next_valence_band_of_its_spin_eV": 0.54}, "ground_state": {"method": "r²SCAN", "program": "dft", "energy_above_hull_meV_per_atom": 45, "magnetic_order": "antiferromagnetic", "kind_of_order_is_decided_in_this_method": false}, "notes_on_the_results": {"notes": ["Electrons: 20.3 mₑ along b, 1600 at 22° from the normal to the ab plane and over 12000 along [10−1], with a harmonic mean of 60. Their density-of-states mass, with all bands and valleys, is 28.5 mₑ. At the edge's own wavevector, the next band of its spin lies 0.01 eV higher. Among the states within 0.1 eV of the edge, that vertical distance falls to zero.", "Holes: 1100 mₑ at 22° from the normal to the ab plane, 2900 along b and over 100000 along [10−1], with a harmonic mean of 2500. Their density-of-states mass, with all bands and valleys, is 22.6 mₑ. At the edge's own wavevector, the next band of its spin lies 0.68 eV lower. Among the states within 0.1 eV of the edge, that vertical distance falls to about 0.54 eV.", "The gap of these bands, 0.62 eV, is well under HSE06's, 2.90, so their edges may be other states than the real ones, or have other shapes.", "The magnetic cell is twice as large as the crystal's primitive cell. That folds the bands, so the next band can be the same one, brought from another wavevector.", "A check of the slopes at some points suggests that the interpolation makes the electrons about 9% too heavy.", "The remaining notes are on the crystal's structure and ground state.", "The crystal's relaxation began in space group R-3m with 18 atoms in the primitive cell, and didn't keep that symmetry.", "The magnetic order is undecided, since the lowest states are too close to rank with confidence."], "on_the_method": {"known_error": "We have no test on magnets or on bands as narrow as its electrons' and holes', whose masses depend strongly on the functional, and whose real carriers often hop as small polarons."}}, "run_times": {"this_property": ["r²SCAN single point with band energies, 5 runs (36 atoms, 75 k-points, spin-polarised): from 49 s (bands at 1 k-point) to 9.9 min (bands at 320 k-points) on 16 vCPUs (Intel Xeon), summing to 25 min.", "BoltzTraP2, band interpolation and Boltzmann transport (36 atoms, 14 bands, 68 irreducible k-points): 4 s on 4 vCPUs (AMD EPYC).", "Together these used 6.5 vCPU-hours."]}}